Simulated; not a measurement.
{"formula": "CuAsO4", "space_group": "C2/m", "property": "band gap under pressure", "method": {"name": "r²SCAN+rVV10, from cells of slightly less and more volume with the shape and atoms relaxed, at 0 K", "program": "dft", "known_error": "In our tests of r²SCAN on nine mostly stiff crystals without moments, the gap's dE/d ln V was on average 1.0 eV from the measured one and its dE/dP 7 meV per GPa, though a soft crystal's error per GPa can be many times that."}, "notes": ["Its molecules, chains or layers are only weakly bound to one another, so the modulus, and any slope per GPa, is rough.", "The remaining notes are on the crystal's structure and ground state.", "In our tests on oxides and fluorides of Cu or Ag that is beyond divalent, the gap in r²SCAN+rVV10 was typically 45 to 65% narrower than HSE06's, which may itself be too wide."], "caution": "Some of these results are doubtful; see the notes after them.", "structure": {"cell": {"a": 9.242, "b": 2.711, "c": 5.917, "beta": 122.2}, "sites": [["Cu", "2a", 0, 0, 0], ["As", "2d", 0, 0.5, 0.5], ["O", "4i", 0.1514, 0, 0.586], ["O", "4i", 0.4394, 0, 0.1384]], "relaxed_in": "r²SCAN+rVV10", "starting_structure": "a calculated one from the Alexandria database"}, "values": {"gap_slope_with_pressure_meV_per_GPa": -15.6, "gap_slope_with_log_volume_eV": 0.76, "least_direct_gap_slope_with_log_volume_eV": 0.8, "hydrostatic_bulk_modulus_GPa": 48.4}, "ground_state": {"method": "r²SCAN+rVV10", "program": "dft", "energy_above_hull_meV_per_atom": 95, "band_gap_eV": 0.77, "magnetic_order": "none"}, "notes_on_the_results": {"notes": ["With 2% less and more volume (steps of 0.02 in ln V), and the shape and atoms relaxed, the pressure changes by +1.08 and −0.86 GPa, which is a bulk modulus of 48.4 GPa. Each 1% of volume changes a by 0.77%, b by 0.05% and c by 0.04%, and the angles too.", "The r²SCAN+rVV10 gap changes by −16 meV when squeezed and by +14 meV when stretched, so dE/d ln V is 0.76 eV and dE/dP is −15.6 meV per GPa.", "The least direct gap changes by −16 meV when squeezed and by +16 meV when stretched, so its dE/d ln V is 0.80 eV and its dE/dP is −16.6 meV per GPa.", "A slope of under 1 eV in the volume is within the method's error, so even its sign is unsure.", "The remaining notes are on the crystal's structure and ground state.", "Another structure of this formula, one built by analogy with a form of AuAsO₄, in space group C2/c, lies 16 meV per atom below the crystal."]}, "run_times": {"this_property": ["r²SCAN+rVV10 relaxation in a fixed cell, 7 runs (6 atoms, 675 k-points): from 7 s (1 step) to 13 s (5 steps) on 16 vCPUs (AMD EPYC), summing to 63 s.", "r²SCAN+rVV10 single point with band energies, 3 runs (6 atoms, 400 k-points, bands at 109 k-points): 9 to 10 s each on 4 vCPUs (AMD EPYC), summing to 29 s.", "Together these used 19 vCPU-minutes."]}}